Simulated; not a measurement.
{"formula": "Sr2Al6O11", "space_group": "Pnnm", "property": "point defect", "of": {"defect": "interstitial Sr"}, "method": {"name": "r²SCAN supercell at one k-point, searched from several starting structures in PBEsol, relaxed in VASP, given its energies by single points in our DFT code, corrected for its size, and set against HSE06's band edges, with VASP's changes of energy in a larger supercell of 304 atoms", "program": "VASP 6.6.1 for the supercells' structures, with our DFT code for their energies, our DFT code for the band edges and the permittivity, and pydefect 0.10.1 for the correction", "known_error": "This sort of defect wasn't checked systematically, but donors' levels deeper than 0.1 eV were 0.4 eV from measured ones on average, and anion vacancies' 0.6 eV; formation energies were 0.5 eV off for Schottky and Frenkel pairs, nearly all in halides, and a like calculation of neutral oxygen vacancies was 0.8 eV off; those tests had no larger supercell. All those tests but the oxygen vacancies' had VASP's energies for the supercells, and not our DFT code's. The cells weren't relaxed again in our DFT code, which would usually change the energies only slightly."}, "notes": ["Charges from +2 to 0 were calculated, in a supercell of 152 atoms whose images lie 9.7 Å apart. There, at one mean-value k-point, away from Γ, VASP relaxed 34 defect structures with PBEsol, and then, with r²SCAN, the best at each charge that the defect held. A relaxation stops, often at its first step in the second functional, once it is predicted to gain under 4 meV more in the first or 8 meV in the second, and that gain is counted. One that runs out of steps may have up to 50 meV left. The size correction (after Kumagai and Oba) uses a static permittivity of 9.9 to 11.2 by axis.", "Only its likeliest places were calculated, so a lower one may have been missed. Only the nearest neighbours are listed, so longer bonds may be left out. HSE06 often makes so wide a gap too narrow, by a few tenths of an eV or, in the widest, by over 2 eV, so levels may lie further from one edge or both than is given, and one just inside the true gap may be missed. The edges' error also passes into the formation energies of charged states, and of those with a shallow or localised carrier.", "The remaining notes are on the crystal's structure and ground state.", "The gap in r²SCAN is typically 20 to 30% too narrow, by our tests."], "caution": "Some of these results are doubtful; see the notes after them.", "values": {"host_band_gap_eV": 5.93, "stable_charges": null, "transition_levels": [{"charges": "+2/+1", "above_valence_band_eV": null, "below_conduction_band_eV": null}], "formation_energy_with_fermi_level_at_valence_band_top_eV": {"+2": -5.32, "+1": null}, "formation_energy_with_fermi_level_in_mid_gap_eV": 0.61, "growth_for_these_energies": {"favours_the_defect": "most", "chemical_potentials_from_elements_at_0_K_eV": {"Sr": -0.95}, "in_equilibrium_with": ["solid SrAl₂O₄ from the Materials Project", "solid SrAl₄ from the Materials Project"]}, "opposite_growth": {"chemical_potentials_from_elements_at_0_K_eV": {"Sr": -5.6}, "in_equilibrium_with": ["O₂ gas at 1000 K and 1 bar", "solid Sr₄Al₁₄O₂₅ from the Materials Project"], "adds_to_formation_energy_eV": 4.65}}, "structure": {"cell": {"a": 4.883, "b": 21.936, "c": 8.404}, "sites": [["Sr", "4g", 0.0392, 0.1545, 0], ["Sr", "4g", 0.3818, 0.6386, 0], ["Al", "2a", 0, 0, 0], ["Al", "2c", 0, 0.5, 0], ["Al", "4e", 0, 0, 0.3331], ["Al", "8h", 0.0085, 0.4256, 0.321], ["Al", "8h", 0.1191, 0.286, 0.2054], ["O", "4g", 0.062, 0.2966, 0], ["O", "4g", 0.3294, 0.4551, 0], ["O", "4g", 0.3267, 0.0558, 0], ["O", "8h", 0.0033, 0.6537, 0.3187], ["O", "8h", 0.0246, 0.7843, 0.2629], ["O", "8h", 0.1504, 0.9513, 0.163], ["O", "8h", 0.1773, 0.5482, 0.1583]], "relaxed_in": "r²SCAN", "starting_structure": "a measured one from the Crystallography Open Database"}, "ground_state": {"method": "r²SCAN", "program": "our DFT code", "energy_above_hull_meV_per_atom": 0, "magnetic_order": "none"}, "notes_on_the_results": {"notes": ["Aligned by the mean electrostatic potential, HSE06's valence-band top lies 0.83 eV below r²SCAN's, and its conduction-band bottom 0.16 eV above r²SCAN's, whose gap is 4.95 eV with the supercell's settings. Unless it is said below, a deep level stays put while those edges move, so its depth changes by that edge's shift.", "The formation energies and levels are from single points in our DFT code with r²SCAN, at the same k-point, on the structures that VASP relaxed: the perfect cell's and the defect's at charges of +2, +1 and 0. The elements' energies are our DFT code's too, as the chemical potentials are. The structures, the spins, the orbitals that decide which states count, the trapped electron's binding and the changes in the larger supercell are VASP's. So are r²SCAN's own gap and band edges above.", "With r²SCAN, VASP also relaxed the states that are stable or nearly so in a larger supercell, of 304 atoms whose images lie 12.9 Å apart, and corrected them likewise. That changed their energies by +0.03 eV at +2 and +0.08 eV at 0. The results include those changes, while the structures and any other state's energy are the first cell's. Counting from the valence-band top, the first cell alone gave (+2/0) unsettled at 5.66 eV.", "The level (+2/+1) isn't settled: at a charge of +1, the search for a trapped electron found only one that has at most a quarter of its orbital on any one atom, and whose depth this method can't give. Such a carrier can still be a small polaron that one atom shares with its neighbours. By r²SCAN or r²SCAN+rVV10, with the self-interaction taken out, most that we examined had over two thirds of their orbital on seven atoms. Whatever that state's energy, the charges +2 and 0 cross 5.68 eV above the valence-band top and 0.25 eV below the conduction-band bottom.", "At a charge of +2, it has 8 O at 2.44 to 2.91 Å and 2 Al at 2.79 Å. At a charge of 0, it has 5 O at 2.35 to 2.52 Å, and one O atom has moved 0.9 Å away from it.", "From its element at 0 K, whatever else that would form, it costs 0.95 eV less.", "No run was made at a negative charge, since the search stops where PBEsol shows no level of the defect's own for more electrons, so such a state isn't ruled out.", "These further numbers aren't settled. A state at a charge of +1 isn't counted, since a carrier might trap itself more deeply. If it is counted, then by r²SCAN's own states, at +2, +1 and 0, (+2/+1) lies 0.27 eV below the conduction-band bottom, and (+1/0) lies 0.24 eV below the conduction-band bottom. A carrier in a wide orbital is counted from its band edge there, and moves with it from r²SCAN to HSE06. The energy of an electron in a wide orbital depends on the cell. At its one k-point, the perfect crystal's lowest empty level lies 0.49 eV above the conduction-band bottom. At a charge of +1 the search for a trapped electron found one that is bound by 0.99 eV, but only 23% of it lies on its leading atom. The distortion that traps the electron costs 1.77 eV, so that its light would peak at 3.17 eV.", "Whether a charge more negative than +1 is stable isn't known, since that turns on an energy that this method can't give.", "These numbers aren't settled, and are only for information. The charges that came out stable are +2 and 0. With the Fermi level at the valence-band top, the formation energy came out at 0.40 eV or less at a charge of +1 and 6.04 eV at 0. A bound isn't a run's energy, but that of the next charge with a weakly bound carrier added. Counted from the valence-band top, the runs put the level (+2/0) at 5.68 eV.", "O₂ is taken as no richer than at 1000 K and 1 bar, and all else is at 0 K. With the Fermi level less than 2.66 eV above the valence-band top its energy is below zero, so it would form until it had pushed the Fermi level back."]}, "run_times": {"this_property": ["Our DFT code, r²SCAN single point, 5 runs: from 35 s (76 atoms, 12 k-points) to 2.2 min (153 atoms, 1 k-point, spin-polarised, charged cell) on 4 vCPUs (Intel Xeon), summing to 7.5 min.", "Our DFT code, HSE06 single point with band energies (76 atoms, 8 k-points, bands at 4 k-points): 5.3 min on 32 vCPUs (AMD EPYC).", "Our DFT code, r²SCAN single point with band energies (76 atoms, 24 k-points, bands at 4 k-points): 20 s on 16 vCPUs (AMD EPYC).", "Our DFT code, r²SCAN DFPT Γ-point phonons, permittivity and Born charges with their ground state (76 atoms, 12 k-points, further k-points of its own for the field's response): 8.7 min on 16 vCPUs (AMD EPYC).", "pydefect, finite-size charge corrections, 27 runs: 2 to 14 s each on 4 vCPUs, summing to 88 s.", "Its runs, timed or not, include those on the perfect crystal, and any on an element, but not those behind its hull of competing phases."]}}